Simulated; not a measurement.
{"formula": "KNiIO6", "space_group": "P312", "property": "piezoelectric response", "method": {"name": "r²SCAN, from the Berry phases and stresses of strained cells, the Born charges and the vibrations at Γ, at 0 K", "program": "dft", "known_error": "In our tests of r²SCAN on three crystals like wurtzite, d₃₃ was 2 to 20% from the measured one, and a soft crystal's coefficients, or those whose electrons' and atoms' parts largely cancel, can be much further off."}, "notes": ["The coefficients are the independent ones of one domain, in Voigt's notation, with x along a and y in the plane of a and b. e is for a held strain, and d for a free crystal. Both change sign in the inverted crystal.", "The values leave out spin–orbit coupling.", "The remaining notes are on the crystal's structure and ground state.", "The gap in r²SCAN is typically 20 to 30% too narrow, by our tests."], "values": {"largest_longitudinal_e_C_per_m2": 0.25, "largest_longitudinal_d_pC_per_N": 2.3, "largest_shear_d_pC_per_N": 5.3, "size_of_hydrostatic_d_pC_per_N": 0.0, "largest_longitudinal_g_mV_m_per_N": 26.6, "largest_thickness_coupling_k2_percent": 0.4, "largest_shear_thickness_coupling_k2_percent": 1.3, "largest_clamped_film_e31f_C_per_m2": 0.35, "largest_harvesting_figure_GPa": 1.4, "e_C_per_m2": {"e14": -0.04, "e22": -0.25}, "d_pC_per_N": {"d14": -4.0, "d22": -2.3}, "elastic_constants_GPa": {"C11": 191, "C12": 73.0, "C13": 22.7, "C33": 59.3, "C44": 17.0, "C15": -6.5}}, "structure": {"cell": {"a": 4.954, "c": 6.076}, "sites": [["K", "1a", 0, 0, 0], ["Ni", "1d", "1/3", "2/3", 0.5], ["I", "1f", "2/3", "1/3", 0.5], ["O", "6l", 0.0028, 0.3769, 0.6733]], "relaxed_in": "r²SCAN", "starting_structure": "a calculated one from the Materials Project"}, "ground_state": {"method": "r²SCAN", "program": "dft", "energy_above_hull_meV_per_atom": 0, "magnetic_order": "none"}, "notes_on_the_results": {"notes": ["The longitudinal e is largest in size along the lattice's [1 −1 0], at −0.25 C/m². Of that, +0.23 comes from the electrons with the atoms held, and −0.48 from the atoms' shifts.", "A plate's most nearly longitudinal thickness vibration has a coupling k² of up to 0.4%, with the plate's normal along the lattice's [1 −1 0]. Along it, the static permittivity with the cell held is 9.6, and the stiffness against stretching is 191 GPa. A shear thickness vibration's k² is up to 1.3%, with the normal along (x, y, z) = (−0.94, 0.00, 0.35). Its motion is along (x, y, z) = (0.00, 1.00, 0.00), with an e of 0.23 C/m² in size and a stiffness at zero field of 49.7 GPa. The static permittivity along that normal is 9.0.", "In a film that its substrate holds in the plane, the transverse coefficient e₃₁,f, which is the charge on its faces for a stretch in the plane, is up to 0.35 C/m² in size, with the film's normal along the lattice's [1 −1 0]. With that normal, e₃₁,f is +0.35 C/m² for a stretch along (x, y, z) = (0.49, 0.86, −0.14), against +0.02 for one across that. Of the +0.35, −0.40 comes from the electrons with the atoms held, and +0.75 from the atoms' shifts. The harvesting figure e₃₁,f²/ε is up to 1.4 GPa, with the normal along the lattice's [1 −1 0], where the film's relative permittivity is 9.7.", "In size, the largest longitudinal d is 2.3 pC/N, along the lattice's [1 −1 0]. The largest voltage coefficient g of a plate with electrodes on its faces, which is d over the free crystal's permittivity, both along its normal, is 26.6 mV m/N, along the lattice's [1 −1 0]. The largest shear coefficient of any cut is 5.3 pC/N in size, with the field along (x, y, z) = (−0.94, 0.00, 0.35), and the shear in a plane that contains the field. The crystal isn't polar, so an equal pressure on all sides gives no polarisation."]}, "run_times": {"this_property": ["r²SCAN DFPT Γ-point phonons, permittivity and Born charges with their ground state (9 atoms, 150 k-points, further k-points of its own for the field's response): 22 s on 16 vCPUs (AMD EPYC).", "r²SCAN single point with Berry-phase polarisation, 5 runs (9 atoms, 294 k-points): 11 to 22 s each on 4 vCPUs (AMD EPYC), summing to 86 s.", "Together these used 12 vCPU-minutes."]}}